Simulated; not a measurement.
{"series": "Knocking W, kicked with one shared ligand, off bare W(110), along the normal, after a modification (1 in the cell, or 1.2 per nm²)", "what_changes": "the modifier, and with it the site", "about": "These values are gathered from the members' own records, and the series may have further members that aren't given here. A pair of members is compared in the methods that have both. The methods disagree on it if two put it in opposite orders, each by more than any stated margin, and it's otherwise too close to tell if one is within that margin. Signs are counted likewise. A percentage is null where the mean size is within the margin. Agreement between methods doesn't show that they're right.", "quantities": [{"quantity": "the least kick that takes it off, in eV", "methods_and_checks": ["Molecular dynamics in r²SCAN in VASP, on few k-points, with each threshold found to within 3%. Where surfaces are compared, each has one site, chosen for its few bonds to the host, and beside a foreign atom if any is. It needn't be the easiest site. A group's atoms all get the same velocity, and the threshold for a recoil of just one of them could be quite different. A sample was searched again in other functionals. Three thresholds in r²SCAN were checked against electron-beam damage. A threshold's largest part is the energy to free an atom, which was checked by 24 elements' cohesive energies, without zero-point or spin–orbit terms. In r²SCAN those are a mean of 0.36 eV (6%) off, and the differences between elements 0.51 eV (25%), of which 94% have the right sign. The three thresholds meet the marks that were set beforehand, but those differences miss theirs, of 20%, so a comparison between elemental solids is rough."], "members": [{"member": "added Cl: WCl from atom 48, with 12 bonds to W", "note": "Its own record lists doubts.", "r²SCAN": 11.6}, {"member": "added F: WF from atom 48, with 11 bonds to W", "r²SCAN": 11.1}, {"member": "added H: WH from atom 49, with 12 bonds to W", "note": "W leaves.", "r²SCAN": 10.5}, {"member": "added O: WO from atom 56, with 12 bonds to W", "note": "W leaves.", "r²SCAN": 11.3}]}, {"quantity": "the frozen removal energy, in eV", "methods_and_checks": ["In VASP, on few k-points. The energy to take the kicked atoms far away with every atom frozen, theirs and the slab's, as single points on the r²SCAN structure. The slab and the free atoms are each neutral, and each the lowest that a few starting spins led to. The other methods start from r²SCAN's electronic states, and only rVV10 has long-range dispersion. Nothing relaxes, so it's more than a desorption energy. It can't be measured."], "members": [{"member": "added Cl: WCl from atom 48, with 12 bonds to W", "note": "Its own record lists doubts.", "r²SCAN": 10.79, "r²SCAN+rVV10": 11.33, "PBEsol": 12.08, "RPBE": 9.65}, {"member": "added F: WF from atom 48, with 11 bonds to W", "r²SCAN": 10.25, "r²SCAN+rVV10": 10.7, "PBEsol": 11.39, "RPBE": 9.2}, {"member": "added H: WH from atom 49, with 12 bonds to W", "r²SCAN": 10.93, "r²SCAN+rVV10": 11.35, "PBEsol": 12.06, "RPBE": 9.93}, {"member": "added O: WO from atom 56, with 12 bonds to W", "r²SCAN": 12.69, "r²SCAN+rVV10": 13.17, "PBEsol": 13.62, "RPBE": 11.2}], "agreement": {"margin": 0.1, "all methods": {"on_each_member's_sign": {"agree": 4, "disagree": 0}, "on_each_pair's_order": {"agree": 5, "disagree": 0, "too_close_to_tell": 1}}, "r²SCAN+rVV10 against r²SCAN": {"on_each_member's_sign": {"agree": 4, "disagree": 0}, "on_each_pair's_order": {"agree": 5, "disagree": 0, "too_close_to_tell": 1}, "mean_difference": 0.473, "mean_absolute_difference_as_percent_of_the_mean_size": 4.2, "mean_absolute_difference_in_changes_between_members_as_percent_of_their_mean_size": 5.2}, "PBEsol against r²SCAN": {"on_each_member's_sign": {"agree": 4, "disagree": 0}, "on_each_pair's_order": {"agree": 5, "disagree": 0, "too_close_to_tell": 1}, "mean_difference": 1.12, "mean_absolute_difference_as_percent_of_the_mean_size": 10.1, "mean_absolute_difference_in_changes_between_members_as_percent_of_their_mean_size": 14.6}, "RPBE against r²SCAN": {"on_each_member's_sign": {"agree": 4, "disagree": 0}, "on_each_pair's_order": {"agree": 6, "disagree": 0}, "mean_difference": -1.17, "mean_absolute_difference_as_percent_of_the_mean_size": 10.5, "mean_absolute_difference_in_changes_between_members_as_percent_of_their_mean_size": 20.9}}}]}